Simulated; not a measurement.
{"formula": "Rb2AgSb", "space_group": "Cmcm", "property": "lattice thermal conductivity", "of": {"temperature_K": 600}, "method": {"name": "the phonons' Boltzmann equation with three-phonon, four-phonon and isotope scattering, and wave-like tunnelling between branches, on forces from r²SCAN+rVV10", "program": "The DFT code, phono3py 4.13 and FourPhonon 1.3, with our own scripts for the force constants", "known_error": "In our tests near 300 K, some in PBEsol, crystals that were too anharmonic for this method or had imaginary modes came out at 0.3 to 4 times the measured value."}, "notes": ["The crystal is taken as perfectly ordered, and any mixing of its elements on one kind of site, as in a solid solution, would usually lower the conductivity, and greatly if their masses differ widely.", "Wavevectors q are in the reciprocal axes of the conventional cell.", "The values leave out spin–orbit coupling.", "The remaining notes are on the crystal's structure and ground state.", "The gap in r²SCAN+rVV10 is typically 20 to 30% too narrow, by our tests."], "caution": "Some of these results are doubtful; see the notes after them.", "structure": {"cell": {"a": 10.888, "b": 8.404, "c": 6.443}, "sites": [["Rb", "8g", 0.17, 0.3505, 0.25], ["Ag", "4a", 0, 0, 0], ["Sb", "4c", 0, 0.7433, 0.25]], "relaxed_in": "r²SCAN+rVV10", "starting_structure": "a calculated one, made by putting other elements into a structure from the Materials Project or the Crystallography Open Database and relaxing it with the learned potential PET-OMat"}, "values": {"conductivity_W_per_m_K": null}, "ground_state": {"method": "r²SCAN+rVV10", "program": "dft", "energy_above_hull_meV_per_atom": 0, "magnetic_order": "none"}, "notes_on_the_results": {"notes": ["The conductivity isn't settled, since in displacements as large as thermal motion's at 600 K the cubic forces are 37.3% of the harmonic ones, and we trust force constants of the lattice at rest only up to 30%. The fitted force constants give no imaginary phonon.", "Its phonons' widths are on average 14.7% of their frequencies, where we trust this perturbation theory only up to 8%. Without four-phonon scattering, whose calculated rates are unsure once they are so high, the mean width would be 5.7%. The solution itself came to 0.40 W/(m K), as a mean over directions. That and the figures below may be far off, and count as no values. In our tests, crystals that were too anharmonic mostly came out at 0.4 to 0.9 times their measured conductivities, but CuI at 4 times. The force constants were fitted to the forces in 140 randomly displaced supercells, with Born charges found by perturbation theory with r²SCAN.", "By direction, the solution came to 0.46 W/(m K) along a, 0.35 along b and 0.39 along c.", "The heat capacity is 1.12 MJ/(m³ K). In displacements as large as classical thermal motion's, the cubic forces are 37% of the harmonic ones. The strongest bonds set that figure, which says little of a loosely held atom. Over all the modes, most of which carry little heat, the phonons' widths are on average 14.7% of their frequencies, and would be 5.7% without four-phonon scattering. Four-phonon collisions make 31% of the scattering of those that carry the heat.", "Half of the heat is carried by phonons below 24 cm⁻¹, and nine tenths below 79, in a spectrum that reaches 198 and whose widest gap runs from 138 to 170. Half is carried by free paths of over 5.7 nm, in modes that hold 1.1% of the heat capacity. Half is carried by phonons that are faster than 1.6 km/s, and half by those that live longer than 3.6 ps. These medians follow whichever modes still carry the heat, so more scattering can raise them.", "By frequency, in steps of 10 cm⁻¹ from zero, the shares of the heat are 13, 29, 24, 8, 3, 4, 4, 5 and 4%, with 5% above 90. By branch, counted from the lowest at each wavevector, the first 6 carry 23, 29, 21, 1, 1 and 1%, and the other 18 together 23%.", "These are the 8 modes with the largest shares of the heat on this mesh of 1,386 wavevectors, each with its number of equivalent wavevectors, its frequency, speed and lifetime, and their joint share: branch 2 at q = (1/7, 1/9, 1/11), ×8, 13 cm⁻¹, 2.1 km/s, 14 ps, 2.5%; branch 3 at q = (1/7, 0, 0), ×2, 13 cm⁻¹, 2.8 km/s, 23 ps, 2.4%; branch 3 at q = (0, 1/9, 0), ×2, 12 cm⁻¹, 2.7 km/s, 21 ps, 2.0%; branch 2 at q = (0, 0, 1/11), ×2, 9 cm⁻¹, 1.9 km/s, 38 ps, 1.9%; branch 2 at q = (0, 1/9, 0), ×2, 8 cm⁻¹, 1.9 km/s, 41 ps, 1.9%; branch 3 at q = (1/7, 1/9, 1/11), ×8, 20 cm⁻¹, 2.7 km/s, 5.7 ps, 1.7%; branch 2 at q = (1/7, 0, 0), ×2, 5 cm⁻¹, 1.1 km/s, 98 ps, 1.6%; branch 1 at q = (1/7, 1/9, 0), ×4, 10 cm⁻¹, 1.7 km/s, 24 ps, 1.6%. The modes nearest Γ also stand for the longer waves that the mesh misses, so their shares, and those of the lowest frequencies, depend on the mesh. The four-phonon rates are sampled at random, so the lifetime and share of a mode that is scattered mostly that way can be far off.", "It would be 50% higher without four-phonon scattering, the same with one isotope of each element, and the same by relaxation times, which treat every collision as resisting the flow. Tunnelling between modes gives 30% of it, or 0.12 W/(m K), which is left out of the shares of the heat above. Our own correction for the longest sound waves, which phono3py's mesh samples poorly, gives 7% of the conductivity. In grains of 100 nm, whose walls scatter every phonon, it is 0.36 W/(m K), or 90% as much. That includes 0.12 W/(m K) of tunnelling, which was calculated again with the walls' scattering added to the modes' widths. Of the heat in those grains, tunnelling aside, half is carried below 25 cm⁻¹ and nine tenths below 81, and the lowest three branches carry 71%. With tunnelling, the conductivity within such a grain is 0.41 W/(m K) along a, 0.32 along b and 0.36 along c. Tunnelling isn't calculated again for the mean values without four-phonon scattering and with one isotope of each element, but is held at 0.12 W/(m K).", "By the fitted force constants, the lowest optical mode at Γ is 44 cm⁻¹, with 77% of its kinetic energy on Ag and 17% on Sb; and the lowest mode of the waves that double the cell, at the zone-boundary point q = (1, 0, 0), is 18 cm⁻¹, with 68% of its kinetic energy on Rb and 32% on Sb. Under 40 cm⁻¹ the fit can be off by tens of cm⁻¹, and can hide a weak instability. A mode can be low because its atoms are heavy, so these shares needn't show which atom is held most loosely.", "At 600 K its phonons are strongly damped. Heat then also shifts their frequencies, which is left out, and can change the value by a third or more.", "A separate calculation of its harmonic spectrum, by frozen waves, found no imaginary mode at its own wavevectors."]}, "run_times": {"this_property": ["Drawing of randomly displaced supercells: 1 s on 4 vCPUs (Intel Xeon).", "r²SCAN+rVV10 single point, 112 runs: from 5 s (24 atoms, 12 k-points) to 39 s (40 atoms, 12 k-points) on 16 vCPUs, summing to 34 min.", "r²SCAN+rVV10 single point, 32 runs: from 27 s to 51 s (both of those: 24 atoms, 2×2×2 k-mesh) on 4 vCPUs (Intel Xeon), summing to 20 min.", "r²SCAN DFPT permittivity and Born charges with their ground state (8 atoms, 75 k-points, further k-points of its own for the field's response): 38 s on 16 vCPUs (Intel Xeon).", "phono3py and FourPhonon, phonon Boltzmann transport with three-phonon scattering and randomly sampled four-phonon processes, after a fit of force constants to given forces (8 atoms, 1,386 three-phonon q-points): 3.9 min on 16 vCPUs (Intel Xeon).", "Together these used 12 vCPU-hours."]}}